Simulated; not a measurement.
{"formula": "IrTaO4", "space_group": "I4_1md", "property": "dielectric response", "method": {"name": "r²SCAN perturbation theory, at 0 K", "program": "dft", "known_error": "In our tests against measurements, in r²SCAN, electronic permittivities over 5, in transition metals' compounds, were typically 16% too high (12 crystals), and static ones from 20 to 40 were 16% off (20, mostly measured at room temperature)."}, "notes": ["In our tests on crystals that have gaps under 1.5 eV and no Pb or Bi, the electronic permittivity was up to 40% off.", "The indices and the reflectance, at normal incidence, hold well below the gap and above the vibrations, and the polarisability is by Clausius and Mossotti's relation. A single permittivity is a mean over directions, and the single index and the reflectance follow from the mean electronic permittivity. The principal indices are listed lowest first, and the birefringence is their spread.", "Tensors have x along a and y in the plane of a and b, and a Born tensor is that of the atom at its site's listed position, with a row for each direction of the field. An element's sites are numbered in the structure's order.", "The listed frequencies are harmonic, at Γ and transverse, with each degenerate set given once. Stability away from Γ wasn't calculated.", "The static permittivity is for a cell that keeps its shape, so it leaves out any part from a piezoelectric strain.", "The values leave out spin–orbit coupling.", "The remaining notes are on the crystal's structure and ground state.", "In our tests on compounds of Rh, Ir, Pd, Pt or Au with oxygen or a halogen, the gap in r²SCAN was typically 30 to 50% narrower than HSE06's, which may itself be too wide.", "With spin–orbit coupling a gap in r²SCAN is usually too narrow, so it needn't be nearer the real one than the gap without."], "caution": "Some of these results are doubtful; see the notes after them.", "values": {"static_permittivity": 23.1, "electronic_permittivity": 7.79, "ionic_permittivity": 15.3, "refractive_index": 2.79, "principal_refractive_indices": [2.784, 2.784, 2.804], "birefringence": 0.019, "reflectance_below_the_gap": 0.223, "electronic_polarisability_Å3_per_formula_unit": 11.3, "static_permittivity_tensor": [[25.2, 0, 0], [0, 25.2, 0], [0, 0, 18.7]], "electronic_permittivity_tensor": [[7.75, 0, 0], [0, 7.75, 0], [0, 0, 7.86]], "born_charges_e": [{"site": "Ir", "mean": 1.36, "tensor": [[1.72, 0, 0], [0, 1.19, 0], [0, 0, 1.17]]}, {"site": "Ta", "mean": 7.27, "tensor": [[7.59, 0, 0], [0, 6.17, 0], [0, 0, 8.04]]}, {"site": "O1", "mean": -2.74, "tensor": [[-0.82, 0, 0], [0, -4.38, -0.46], [0, 0.22, -3.01]]}, {"site": "O2", "mean": -1.58, "tensor": [[-0.69, 0, 0], [0, -2.44, 0.73], [0, -0.23, -1.6]]}], "infrared_active_frequencies_cm-1": [116, 158, 188, 243, 256, 343, 449, 488, 509, 546, 564, 640, 760, 835], "permittivity_that_each_adds": [5.2, 2.41, 1.98, 0.12, 1.39, 0.58, 1.28, 0.17, 0.76, 0.33, 0.68, 0.02, 0.33, 0.01], "other_optical_frequencies_cm-1": [125, 141, 169, 292, 299, 383, 506, 586, 710, 842], "highest_polar_longitudinal_frequency_cm-1": 837}, "structure": {"cell": {"a": 6.756, "c": 5.97}, "sites": [["Ir", "4a", 0, 0, 0], ["Ta", "4a", 0, 0, 0.4809], ["O", "8b", 0, 0.1978, 0.7387], ["O", "8b", 0, 0.2054, 0.2591]], "relaxed_in": "r²SCAN", "starting_structure": "a calculated one from the Alexandria database"}, "ground_state": {"method": "r²SCAN", "program": "dft", "energy_above_hull_meV_per_atom": 95, "magnetic_order": "none"}, "notes_on_the_results": {"notes": ["The k-mesh may be coarse for the vibrations. It wasn't refined further, since a small error in their forces would change the static permittivity by under 4%.", "The least direct gap is only 1.41 eV in r²SCAN, whose gaps are usually too narrow, so the electronic permittivity and the figures that follow from it may be too large. In our tests r²SCAN's ε∞ was 7% above measurement in GaAs, but 29% in Cu₂O, whose band edge has d states.", "Of the 15.3 that the ions add to the mean permittivity, 5.20 comes from the vibration at 116 cm⁻¹ (kinetic energy 45% Ir, 43% Ta and 12% O), 2.41 from that at 158 cm⁻¹ (66% Ta and 24% Ir) and 1.98 from that at 188 cm⁻¹ (53% Ta and 41% Ir). The polar vibrations' mean frequency, weighted by what each adds and taken over inverse squares, is 163 cm⁻¹.", "The lowest optical vibration's kinetic energy is 45% Ir, 43% Ta and 12% O, and the highest one's 99% O."]}, "run_times": {"this_property": ["r²SCAN DFPT Γ-point phonons, permittivity and Born charges with their ground state (12 atoms, 192 k-points, further k-points of its own for the field's response): 47 s on 16 vCPUs (AMD EPYC)."]}}